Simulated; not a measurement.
{"material": "amorphous SiO₂/largely crystalline HfO₂ with an oxide layer of 75% V and 25% Sc", "family": "dipole layers between amorphous silica and largely crystalline hafnia", "design": {"dopant": "V", "codopant": "Sc", "share": 25}, "added_cations_1e14_per_cm2": {"Sc": 1.81, "V": 5.44}, "method": "Learned potentials made this structure. NEP89 quenched the two films, and PET-MAD relaxed them, and then, with every mass set to 25 u, melted the middle of the stack at 5000 K, held it at 3200 K for 4.5 ps, cooled it to 1400 K in 9 ps and then to 100 K, and relaxed it. r²SCAN at 500 eV (PAW, Γ point, dipole correction) then relaxed it for up to 12 steps, towards 0.12 eV/Å. Atoms tagged 0 stayed where the potentials put them, and those tagged 2 moved as one body. The undoped stacks' and crystalline oxides' values were calculated beforehand in the DFT code, with the same PAW files. A threshold shift is the vacuum step of a blank, which is the same stack with a layer of HfO₂, less this stack's.", "check_against_measurements": "This method missed its check: for six elements, differences between mean shifts were 0.32 V off, where 0.25 was allowed and predicting no change gives 0.44. That supports a large change's direction, and not its size. The other quantities are unchecked. Measured with Sc alone, in other stacks: −0.05 V for a whole film of its oxide, with fixed charge taken out (Adachi et al., ECS Transactions 11(4), 157, 2007). No measured shift was compared for V.", "limits": "There is no silicon channel, gate metal or fixed charge, and the layer was put at the interface by hand. The potentials have no explicit long-range electrostatics. PET-MAD's energies favour large dipoles more than r²SCAN's do, so it probably exaggerates differences between layers. The slab's free faces can set its gap. The melt's height is fixed by an assumed volume for each oxide, which the added thickness mostly repeats.", "note": "This is one small glass. Its step scatters from glass to glass by 0.6 to 1.2 V, depending on the layer, so only the mean of many is a prediction. A state's shares are as the DFT code divides it among the atoms, and another division would give other shares.", "zero_of_the_shifts": "The blank only adds HfO₂ to HfO₂, which should shift nothing, yet its vacuum step lies 0.26 ± 0.05 V from that of the stack with no layer, for an unknown cause. So the zero of these shifts is unsure by about that much, and those from the blank were mostly more negative than the measured ones. This layer's mean shift is negative from the blank and positive from the stack with no layer, so the calculation doesn't show which way it moves a threshold.", "threshold_shift_of_all_cells_V": {"mean": -0.127, "standard_error": 0.072, "cells": 121, "mean_from_the_stack_with_no_layer": 0.141}, "r2SCAN": {"vacuum_step_hafnia_less_silica_eV": -0.281, "slab_gap_eV": 1.854, "highest_filled_state_shares": {"Si": 0.0, "O": 0.95, "Hf": 0.05, "V": 0.0, "Sc": 0.0}, "lowest_empty_state_shares": {"Si": 0.02, "O": 0.26, "Hf": 0.0, "V": 0.71, "Sc": 0.01}, "threshold_shift_V": -1.636, "largest_force_left_eV_per_angstrom": 0.086, "dopants": {"Sc": {"effective_coordination_number": 5.0, "oxygen_bond_angstrom": 2.035, "share_of_its_oxygens_on_Si": 0.0, "share_of_its_oxygens_on_Hf": 0.91}, "V": {"effective_coordination_number": 3.95, "oxygen_bond_angstrom": 1.716, "share_of_its_oxygens_on_Si": 0.09, "share_of_its_oxygens_on_Hf": 0.77}}, "Si_O_Si_bridges": 46, "oxygens_on_one_Si": 3, "O_O_bonds": 0}, "structure_from_the_learned_potentials": {"cell_angstrom": [10.5, 10.5, 30.0], "elements": "Si Si O O Si O Si O O O O O Si O O O Si O O O O Si O O Si O O O O O Si O O O O O O Si O O Si O O O Si O O O O O O Si O Si O O O Si O Si Si O Si Si Si Si Si O Si O Si O O O O Hf O Hf O O Hf O O Hf Hf Hf O Hf Hf O Hf O O O O O O O O Hf Hf O O O Hf Hf O Hf O O O O O Hf O O Hf Hf O O O Hf O O O O O Hf O O O Hf Hf O O O O Hf Hf Hf O O O O O O O O V O O V O V O O O O O O Sc O V O O O V Sc O V", "tags": "11101100101010010100111100111001100011101110011100100000011110100000011022212222111112112111122221212221221222112112221111211121112221221121212111111111111111111111111111", "positions_angstrom": [[9.715, 7.497, 11.74], [0.48, 4.64, 11.563], [9.503, 7.673, 10.144], [8.092, 8.083, 7.91], [0.211, 2.891, 9.196], [8.261, 7.667, 12.449], [3.524, 4.917, 7.936], [3.116, 3.634, 6.991], [1.634, 9.813, 10.361], [4.098, 6.416, 5.444], [2.047, 4.813, 11.842], [0.769, 2.7, 6.015], [1.167, 9.925, 11.908], [2.774, 8.664, 6.414], [2.64, 6.227, 7.577], [7.622, 1.412, 9.858], [5.498, 5.743, 6.076], [0.323, 4.326, 9.966], [1.29, 6.825, 5.488], [4.812, 10.078, 6.008], [3.772, 8.405, 10.644], [3.465, 4.608, 11.084], [10.245, 6.004, 12.02], [3.78, 0.561, 10.887], [6.309, 0.128, 6.202], [5.06, 5.32, 7.582], [5.558, 8.034, 12.545], [4.318, 5.923, 11.491], [3.313, 4.607, 9.48], [6.863, 2.955, 7.645], [2.055, 2.389, 6.971], [5.154, 2.057, 9.361], [2.485, 9.906, 12.915], [10.346, 6.828, 7.829], [1.585, 2.335, 8.529], [8.13, 5.674, 8.923], [0.584, 0.824, 12.393], [7.327, 0.843, 11.353], [3.082, 7.411, 13.182], [6.619, 6.899, 6.02], [10.005, 1.884, 11.864], [10.208, 1.818, 10.262], [6.681, 7.165, 10.417], [3.594, 10.123, 8.443], [2.75, 7.057, 6.183], [6.31, 4.347, 10.487], [3.955, 3.145, 11.535], [7.173, 9.721, 11.246], [6.418, 1.572, 5.443], [9.166, 7.465, 5.588], [8.549, 1.344, 12.266], [3.431, 10.082, 6.837], [10.021, 4.987, 6.078], [7.791, 7.989, 6.303], [2.642, 0.963, 6.473], [6.151, 4.342, 5.469], [6.517, 0.387, 7.787], [4.158, 7.458, 11.929], [0.222, 8.653, 12.255], [3.237, 9.833, 10.009], [4.715, 1.878, 10.909], [9.66, 3.036, 7.998], [6.895, 5.636, 9.952], [9.029, 7.041, 8.749], [10.364, 6.546, 6.218], [6.956, 3.012, 6.012], [6.589, 1.735, 8.672], [8.534, 3.008, 5.616], [9.867, 3.431, 6.423], [1.492, 7.517, 20.747], [6.925, 8.197, 11.692], [7.341, 9.453, 5.75], [5.9, 7.337, 24.551], [8.293, 9.086, 22.544], [3.093, 0.336, 24.498], [2.328, 5.73, 20.573], [5.571, 2.087, 22.74], [9.71, 0.333, 23.029], [5.9, 0.337, 24.551], [3.043, 9.088, 22.542], [5.314, 7.37, 19.236], [1.66, 1.367, 15.866], [8.43, 6.851, 18.524], [2.813, 1.963, 20.309], [0.141, 3.656, 19.187], [7.044, 9.086, 24.128], [3.358, 6.01, 18.869], [8.095, 1.988, 20.481], [4.458, 7.337, 23.024], [6.558, 8.912, 18.916], [2.747, 9.165, 20.393], [6.26, 0.34, 17.098], [4.112, 9.053, 18.902], [5.571, 5.586, 22.739], [3.042, 2.088, 22.542], [0.651, 0.334, 24.555], [3.042, 5.59, 22.542], [4.637, 3.817, 17.912], [8.341, 3.838, 24.503], [8.042, 5.646, 20.359], [1.796, 5.584, 24.129], [5.9, 3.838, 24.553], [0.321, 9.085, 22.741], [4.083, 7.325, 20.886], [7.045, 5.586, 24.13], [1.796, 2.084, 24.129], [6.936, 3.837, 20.92], [7.045, 2.086, 24.13], [0.65, 3.835, 24.557], [3.091, 3.837, 24.497], [6.804, 7.251, 20.739], [1.328, 9.004, 15.209], [8.292, 2.088, 22.545], [3.02, 2.516, 16.957], [7.0, 0.313, 14.577], [3.092, 7.337, 24.5], [9.708, 7.334, 23.03], [4.459, 3.838, 23.025], [4.205, 0.361, 20.844], [1.731, 3.762, 20.612], [4.32, 3.655, 20.689], [0.098, 7.618, 19.139], [0.32, 5.585, 22.742], [6.167, 5.402, 19.218], [9.33, 9.215, 19.085], [9.371, 7.248, 20.869], [0.32, 2.085, 22.744], [5.456, 0.182, 19.02], [8.405, 5.534, 16.096], [9.38, 0.358, 20.982], [0.652, 7.334, 24.554], [1.797, 9.083, 24.128], [9.708, 3.834, 23.03], [10.455, 3.826, 17.014], [8.341, 7.337, 24.504], [8.342, 0.335, 24.502], [6.898, 0.306, 20.51], [7.941, 9.017, 20.461], [4.46, 0.338, 23.026], [8.09, 0.312, 16.139], [5.57, 9.088, 22.739], [1.388, 9.134, 18.843], [8.292, 5.589, 22.544], [8.51, 4.309, 18.582], [9.432, 1.951, 19.03], [8.172, 2.472, 16.38], [6.386, 2.264, 19.114], [9.45, 3.883, 20.898], [5.722, 3.759, 19.668], [10.319, 3.39, 12.372], [4.242, 2.01, 15.592], [0.536, 0.119, 15.719], [5.038, 6.563, 17.052], [2.716, 8.802, 14.209], [0.66, 5.63, 19.235], [8.152, 8.627, 16.274], [5.95, 1.49, 11.886], [1.634, 0.416, 20.652], [3.84, 1.429, 18.517], [10.119, 0.089, 17.128], [0.121, 0.292, 19.242], [10.412, 7.325, 17.01], [3.962, 5.318, 17.396], [2.775, 4.593, 16.414], [1.534, 2.247, 18.62], [4.037, 9.266, 15.058], [8.765, 7.144, 16.857], [5.247, 0.405, 15.358], [9.775, 0.464, 14.715], [8.804, 3.97, 16.906]]}, "structure_after_r2SCAN": {"cell_angstrom": [10.5, 10.5, 30.0], "elements": "Si Si O O Si O Si O O O O O Si O O O Si O O O O Si O O Si O O O O O Si O O O O O O Si O O Si O O O Si O O O O O O Si O Si O O O Si O Si Si O Si Si Si Si Si O Si O Si O O O O Hf O Hf O O Hf O O Hf Hf Hf O Hf Hf O Hf O O O O O O O O Hf Hf O O O Hf Hf O Hf O O O O O Hf O O Hf Hf O O O Hf O O O O O Hf O O O Hf Hf O O O O Hf Hf Hf O O O O O O O O V O O V O V O O O O O O Sc O V O O O V Sc O V", "tags": "11101100101010010100111100111001100011101110011100100000011110100000011022212222111112112111122221212221221222112112221111211121112221221121212111111111111111111111111111", "positions_angstrom": [[9.738, 7.45, 11.756], [0.501, 4.598, 11.578], [9.52, 7.639, 10.156], [8.092, 8.083, 7.91], [0.207, 2.868, 9.203], [8.292, 7.648, 12.471], [3.524, 4.917, 7.936], [3.116, 3.634, 6.991], [1.683, 9.762, 10.446], [4.098, 6.416, 5.444], [2.071, 4.813, 11.824], [0.769, 2.7, 6.015], [1.21, 9.856, 12.002], [2.774, 8.664, 6.414], [2.64, 6.227, 7.577], [7.636, 1.394, 9.843], [5.498, 5.743, 6.076], [0.318, 4.294, 9.984], [1.29, 6.825, 5.488], [4.812, 10.078, 6.008], [3.857, 8.398, 10.593], [3.481, 4.589, 11.067], [10.232, 5.944, 12.023], [3.79, 0.558, 10.902], [6.309, 0.128, 6.202], [5.06, 5.32, 7.582], [5.582, 8.004, 12.534], [4.388, 5.893, 11.38], [3.305, 4.56, 9.466], [6.863, 2.955, 7.645], [2.055, 2.389, 6.971], [5.171, 2.061, 9.383], [2.477, 9.811, 13.062], [10.346, 6.828, 7.829], [1.585, 2.335, 8.529], [8.13, 5.674, 8.923], [0.584, 0.753, 12.436], [7.358, 0.822, 11.341], [3.092, 7.292, 13.046], [6.619, 6.899, 6.02], [10.044, 1.831, 11.88], [10.241, 1.781, 10.273], [6.733, 7.135, 10.449], [3.594, 10.123, 8.443], [2.75, 7.057, 6.183], [6.471, 4.282, 10.584], [3.994, 3.145, 11.545], [7.211, 9.699, 11.243], [6.418, 1.572, 5.443], [9.166, 7.465, 5.588], [8.572, 1.32, 12.265], [3.431, 10.082, 6.837], [10.021, 4.987, 6.078], [7.791, 7.989, 6.303], [2.642, 0.963, 6.473], [6.151, 4.342, 5.469], [6.517, 0.387, 7.787], [4.217, 7.418, 11.857], [0.266, 8.57, 12.286], [3.262, 9.825, 10.021], [4.741, 1.863, 10.934], [9.66, 3.036, 7.998], [6.973, 5.598, 10.031], [9.029, 7.041, 8.749], [10.364, 6.546, 6.218], [6.956, 3.012, 6.012], [6.589, 1.735, 8.672], [8.534, 3.008, 5.616], [9.867, 3.431, 6.423], [1.631, 6.869, 21.084], [6.965, 8.183, 11.718], [7.341, 9.453, 5.75], [6.024, 6.679, 24.887], [8.416, 8.428, 22.88], [3.216, -0.322, 24.834], [2.472, 5.085, 20.911], [5.695, 1.429, 23.076], [9.833, -0.325, 23.365], [6.023, -0.32, 24.887], [3.167, 8.43, 22.877], [5.464, 6.721, 19.565], [1.85, 0.757, 16.177], [8.592, 6.226, 18.821], [2.966, 1.316, 20.645], [0.297, 3.015, 19.525], [7.168, 8.428, 24.464], [3.494, 5.395, 19.19], [8.244, 1.342, 20.818], [4.582, 6.679, 23.36], [6.712, 8.265, 19.243], [2.891, 8.512, 20.727], [6.442, -0.299, 17.417], [4.27, 8.409, 19.243], [5.695, 4.928, 23.075], [3.166, 1.43, 22.878], [0.774, -0.324, 24.89], [3.166, 4.932, 22.878], [4.733, 3.206, 18.309], [8.464, 3.18, 24.839], [8.187, 4.996, 20.706], [1.919, 4.926, 24.465], [6.023, 3.18, 24.889], [0.444, 8.428, 23.077], [4.217, 6.66, 21.217], [7.169, 4.928, 24.465], [1.919, 1.427, 24.465], [7.084, 3.189, 21.282], [7.168, 1.428, 24.465], [0.774, 3.177, 24.893], [3.214, 3.179, 24.833], [6.949, 6.597, 21.06], [1.438, 8.486, 15.293], [8.416, 1.43, 22.881], [3.179, 1.926, 17.316], [7.178, -0.225, 14.885], [3.216, 6.679, 24.836], [9.832, 6.676, 23.365], [4.583, 3.18, 23.361], [4.35, -0.29, 21.175], [1.874, 3.11, 20.956], [4.462, 3.007, 21.038], [0.254, 6.968, 19.462], [0.444, 4.927, 23.078], [6.336, 4.737, 19.545], [9.488, 8.571, 19.418], [9.509, 6.589, 21.19], [0.443, 1.427, 23.08], [5.607, -0.465, 19.355], [8.59, 4.92, 16.418], [9.514, -0.291, 21.309], [0.776, 6.677, 24.89], [1.92, 8.426, 24.464], [9.832, 3.176, 23.366], [10.636, 3.187, 17.347], [8.465, 6.679, 24.84], [8.465, -0.323, 24.838], [7.042, -0.334, 20.831], [8.089, 8.374, 20.79], [4.583, -0.32, 23.362], [8.25, -0.284, 16.455], [5.694, 8.43, 23.074], [1.549, 8.482, 19.167], [8.416, 4.931, 22.88], [8.687, 3.688, 18.899], [9.584, 1.307, 19.36], [8.343, 1.855, 16.709], [6.554, 1.644, 19.43], [9.589, 3.232, 21.227], [5.877, 3.113, 20.026], [10.389, 3.33, 12.393], [4.429, 1.455, 15.962], [0.685, -0.441, 15.991], [5.228, 5.95, 17.422], [2.766, 8.556, 14.227], [0.813, 4.982, 19.569], [8.337, 8.026, 16.567], [5.981, 1.452, 11.888], [1.778, -0.229, 20.968], [4.009, 0.789, 18.843], [10.282, -0.55, 17.41], [0.272, -0.356, 19.564], [10.591, 6.724, 17.332], [4.122, 4.712, 17.725], [2.955, 3.984, 16.726], [1.703, 1.619, 18.941], [4.124, 8.882, 15.075], [8.941, 6.537, 17.164], [5.425, -0.136, 15.679], [9.957, -0.021, 14.984], [8.985, 3.354, 17.225]]}, "run_times": ["melt and quench of 2 cells with the learned potential PET-MAD, 64 runs (170 atoms): 3,135 to 6,532 s each on 4 vCPUs (AMD EPYC).", "r²SCAN relaxation, 127 runs (170 atoms): 95 to 1,466 s each on 16 vCPUs (AMD EPYC, Intel Xeon).", "HSE06 single point, 4 runs (170 atoms): 606 to 835 s each on 16 vCPUs (AMD EPYC)."]}